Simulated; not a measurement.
{"formula": "Ca2(C2O4)Cl2·2H2O", "space_group": "C2/m", "property": "Seebeck coefficient against doping and temperature", "of": {"carriers": "holes"}, "method": {"name": "Boltzmann equation at a constant relaxation time, on HSE06's bands with spin–orbit coupling", "program": "The DFT code and BoltzTraP2 26.3.1", "known_error": "In our only tests with gaps over 1 eV in r²SCAN, on three oxides and TiCoSb, whose gaps reach 2.2 eV, it fell short of all 14 measured coefficients, typically by a third. Our tests had bands that were fitted to HSE06's levels at fewer k-points."}, "notes": ["Each mass is that of one parabolic band with as many holes and the same conductivity or Seebeck coefficient.", "The values without an axis are for grains of all orientations side by side. In so low a symmetry the axes are the conductivity's principal ones, which are found anew at each doping and temperature.", "While one sign of carrier conducts, the coefficient depends on how the relaxation time changes with energy, and not on its length. The second set of values has scattering in proportion to the density of states, which in doped crystals missed measurements by more, nearly always falling short, and sometimes had the wrong sign.", "Doping only moves the Fermi level in the static crystal's bands, which is crude at 10²¹ per cm³. Phonon drag and polarons are left out, and whether the crystal can be so doped or so heated isn't calculated.", "The remaining notes are on the crystal's structure and ground state.", "The gap in r²SCAN is typically 20 to 30% too narrow, by our tests."], "caution": "Some of these results are doubtful; see the notes after them.", "values": {"net_doping_per_cm3": [1e+18, 1e+19, 1e+20, 1e+21], "seebeck_coefficient_microvolt_per_K": {"300 K": [759, 561, 363, 170], "600 K": [803, 604, 406, 204], "900 K": [824, 626, 427, 227]}, "seebeck_coefficient_with_scattering_by_density_of_states_microvolt_per_K": {"300 K": [722, 524, 327, 146], "600 K": [806, 607, 410, 216], "900 K": [848, 650, 452, 256]}, "seebeck_coefficient_by_axis_microvolt_per_K": {"best conducting": {"300 K": [762, 564, 366, 173], "600 K": [806, 608, 409, 208], "900 K": [829, 631, 432, 232]}, "second": {"300 K": [760, 562, 364, 167], "600 K": [794, 596, 397, 194], "900 K": [810, 612, 413, 210]}, "third": {"300 K": [737, 539, 341, 149], "600 K": [788, 589, 391, 191], "900 K": [807, 609, 410, 208]}}, "conductivity_over_relaxation_time_1e18_per_ohm_m_s": {"300 K": [0.0071, 0.071, 0.7, 6.3], "600 K": [0.0049, 0.049, 0.49, 4.5], "900 K": [0.0038, 0.038, 0.38, 3.6]}, "conductivity_over_relaxation_time_by_axis_1e18_per_ohm_m_s": {"best conducting": {"300 K": [0.015, 0.15, 1.5, 14], "600 K": [0.011, 0.11, 1.1, 10], "900 K": [0.0087, 0.087, 0.87, 8.2]}, "second": {"300 K": [0.0038, 0.038, 0.38, 3.5], "600 K": [0.0026, 0.026, 0.25, 2.3], "900 K": [0.0019, 0.019, 0.19, 1.8]}, "third": {"300 K": [0.002, 0.02, 0.19, 1.6], "600 K": [0.0012, 0.012, 0.12, 1.1], "900 K": [0.00086, 0.0086, 0.085, 0.79]}}, "fermi_level_below_the_valence_band_top_eV": {"300 K": [-0.17, -0.11, -0.05, 0.02], "600 K": [-0.4, -0.28, -0.16, -0.03], "900 K": [-0.63, -0.45, -0.27, -0.08]}, "conductivity_mass_in_electron_masses": {"300 K": [4.0, 4.0, 4.0, 4.4], "600 K": [5.7, 5.8, 5.8, 6.2], "900 K": [7.4, 7.4, 7.4, 7.9]}, "seebeck_mass_in_electron_masses": {"300 K": [7.8, 7.8, 7.8, 7.3], "600 K": [5.5, 5.5, 5.4, 5.0], "900 K": [4.3, 4.3, 4.3, 4.0]}, "highest_power_factor_over_relaxation_time_1e10_W_per_m_K2_s": {"300 K": 18, "600 K": 19, "900 K": 18}, "doping_at_that_power_factor_per_cm3": {"300 K": 9e+20, "600 K": 1e+21, "900 K": 1e+21}, "seebeck_coefficient_at_that_power_factor_microvolt_per_K": {"300 K": 182, "600 K": 204, "900 K": 227}, "gap_of_these_bands_eV": 5.25}, "structure": {"cell": {"a": 9.779, "b": 7.346, "c": 6.931, "beta": 130.84}, "sites": [["Ca", "4i", 0.1364, 0, 0.8866], ["H", "8j", 0.0903, 0.2722, 0.5282], ["C", "4g", 0, 0.3942, 0], ["O", "4h", 0, 0.1895, 0.5], ["O", "8j", 0.1108, 0.3178, 0.9916], ["Cl", "4i", 0.2362, 0, 0.3784]], "relaxed_in": "r²SCAN", "starting_structure": "a measured one from the Crystallography Open Database"}, "ground_state": {"method": "r²SCAN", "program": "dft", "energy_above_hull_meV_per_atom": 2, "magnetic_order": "none"}, "notes_on_the_results": {"notes": ["HSE06's levels were calculated at every k-point. A rough fit to them, from r²SCAN's bands, served only to choose the first of those k-points.", "The bands have a gap of 5.25 eV, against a gap of 4.07 eV in r²SCAN with spin–orbit coupling.", "Within 0.3 eV of their top, the valence bands have maxima at a point near k = (0.53, 0.33, −0.25) (4 valleys), at the zone-boundary point k = (1, 0, 0) (one valley, 0.07 eV lower) and at a point near k = (0.5, 0, −0.49) (2 valleys, 0.24 eV lower). Here k is in the reciprocal axes of the conventional cell. Valleys with a barrier of under 15 meV between them count as one. Where two bands cross, the interpolation can make the crossing look like a valley.", "The sums count the calculated bands' states within 1.2 eV of the band edges, with BoltzTraP2's limit on the Fermi function's argument (fd._FD_XMAX) set to 60. For the second set, our script finds the mean squared velocity at each energy in bins of 0.005 meV, on up to eight randomly shifted k-meshes.", "BoltzTraP2 interpolated the bands from 267 k-points that symmetry leaves distinct, and misses further points near the edges by about 1 meV. As a check, the sums were repeated with those further points in the interpolation, with other random shifts. That changes the given tables of Seebeck coefficients and conductivities by 1% or less, with a coefficient's size taken as at least 86 μV/K and at most 500.", "The highest power factor is sought among the dopings of 10¹⁷ to 10²¹ per cm³ that give the coefficient the carriers' own sign, and leave the Fermi level within 0.5 eV of the gap. At 600 and 900 K it is still rising at one of those limits."]}, "run_times": {"this_property": ["r²SCAN+SOC single point with band energies, 5 runs (16 atoms, 45 k-points): from 12 s (bands at 63 k-points) to 40 s (bands at 160 k-points) on 16 vCPUs, summing to 1.9 min.", "Gaussian-process model of a hybrid's correction to the bands, 4 runs: 2 to 3 s each on 4 vCPUs (AMD EPYC), summing to 9 s.", "HSE06+SOC single point with band energies, 3 runs (16 atoms, 3×3×3 k-mesh, light settings): from 82 s (bands at 22 k-points) to 3.2 min (bands at 17 k-points) on 16 vCPUs (Intel Xeon), summing to 7.4 min.", "HSE06+SOC single point with band energies, 3 runs (16 atoms, 3×3×3 k-mesh, light settings): from 87 s (bands at 12 k-points) to 21 min (bands at 180 k-points) on 16 vCPUs (Intel Xeon), summing to 32 min.", "BoltzTraP2, band interpolation and Boltzmann transport, 2 runs (16 atoms, 9 bands): 42 s (267 irreducible k-points) and 43 s (307 irreducible k-points) on 4 vCPUs (Intel Xeon).", "BoltzTraP2, band interpolation and search for valleys (16 atoms, 9 bands, 267 irreducible k-points): 5 s on 4 vCPUs (Intel Xeon).", "Together these used 11 vCPU-hours."]}}